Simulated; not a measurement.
{"title": "The resistivity that dilute Mg adds to Ni2Al3", "method": "Plane-wave PAW DFT in our DFT code, at 570 eV with a Fermi–Dirac smearing of 0.1 eV. In a small cell of 90 sites, r²SCAN relaxed each defect from one or more shaken starts with no symmetry, and the lowest end was searched for lower electronic and magnetic states in each functional but LAK, which is run without spin, and only where r²SCAN finds no moment. A moment that gains under 0.01 eV is dropped. That form, and up to two within 0.2 eV of it, were then relaxed with their symmetry held in a large cell of 180 sites at the crystal's own lattice, which chose between them. The resistivity is that of a lone defect in the infinite metal, to all orders in the large cell's self-consistent potential (on 3×3×3 k-points), and is averaged over its equivalent sites and orientations. One at.% is one defect for each 100 of the crystal's atoms. PBEsol, RPBE and LAK take the same structure, scaled to their own volume of the crystal. It's the cold, dilute limit, with no phonons, clusters or Kondo effect, and with no spin–orbit coupling unless that is named.", "our tests": "In our r²SCAN tests on about ten symmetric defects in six good metals, a denser mesh or a smearing of 0.04 eV changed the resistivity by at most 2%, and a cell of half the size by at most 4% (or 5% for one very weak scatterer). On 28 impurities' places, about twice as many fresh starts of the same kinds found nothing lower by more than about 0.01 eV, but other kinds of start often did. The functionals' spread is no bound on the error. Every guest between the sites also had a separate search, which began with it in a host atom's place. That found a lower form for about one in twelve, all in compounds, and their records give that form or tell of it. About half of all the guests between the sites also had a wider search in VASP, which led to a form lower than ours for about 4% of them, so some of the rest probably have one too. Where H, B, C, N, O, F, P, S, Cl or Ar stands for a host atom, it was also searched from farther off that site. That found a lower form or pair at about one site in five, as their records say. Other guests had that search only in a few roomy hosts. About 600 of the searched sites also had a wider search in VASP, which led to a still lower form or pair at about 4% of them, so some of the rest probably have one too.", "lab check": "This method passed its lab check on elemental metals. The main method differed from the measured residual resistivities of 67 solutes and vacancies, in 12 elemental metals, by 30% on average, where our limit for passing is 35%. The 6 vacancies were off by a factor of 1.6 on average (5 too high), and the 12 solutes in cobalt by a factor of 1.6 on average (11 too low). The worst was a magnetic solute, too low by a factor of 4.9 in r²SCAN, but within a quarter in three other functionals. The main method differed from 6 less certain values, among them Ru's only two, by a factor of 2.3 on average. We found no measurement for Rh, Ir or a compound.", "host": {"formula": "Ni2Al3", "structure": "D513", "space group": "P-3m1 (164)", "a, b and c in r²SCAN, Å": [4.006, 4.006, 4.866]}, "defects": [{"defect": "Mg between the sites", "the added resistivity in the dilute limit, in µΩ·cm per at.%, as a mean over directions": {"r²SCAN": 2.09, "PBEsol": 1.92, "RPBE": 1.98, "LAK": 2.18}, "the methods' range, as % of their mean": 13, "that resistivity along each axis, in r²SCAN": {"a": 1.65, "c": 2.99}, "that resistivity from the small cell, in r²SCAN": {"relaxed": 2.15}, "the relaxed defect, in r²SCAN": {"nearest atoms' distances from it, Å (and those of their sites in the perfect crystal)": ["6 Al at 2.59 (2.42)", "2 Al at 2.71 (2.43)", "6 Ni at 2.82 (2.88)"], "largest move of a host atom, Å": 0.28, "swelling of the crystal at a fixed number of sites, Å³, from the stress": 10.3, "Bader charge, e": 1.58, "host atoms' median Bader charges, e": {"Ni": -2.77}}, "search": {"starts": 1}}, {"defect": "Mg on the Al site 1a", "the added resistivity in the dilute limit, in µΩ·cm per at.%, as a mean over directions": {"r²SCAN": 1.84, "PBEsol": 1.73, "RPBE": 1.78, "LAK": 1.83}, "the methods' range, as % of their mean": 6, "that resistivity along each axis, in r²SCAN": {"a": 1.46, "c": 2.6}, "that resistivity from the small cell, in r²SCAN": {"relaxed": 1.89, "with the host's atoms left on their sites": 1.85}, "the relaxed defect, in r²SCAN": {"nearest atoms' distances from it, Å (and those of their sites in the perfect crystal)": ["6 Ni at 2.48 (2.42)", "6 Al at 2.89 (2.88)"], "largest move of a host atom, Å": 0.07, "swelling of the crystal at a fixed number of sites, Å³, from the stress": 4.1, "Bader charge, e": 1.58, "host atoms' median Bader charges, e": {"Ni": -2.74}}, "search": {"starts": 1}}, {"defect": "Mg on the Al site 2d", "the added resistivity in the dilute limit, in µΩ·cm per at.%, as a mean over directions": {"r²SCAN": 2.47, "PBEsol": 2.31, "RPBE": 2.36, "LAK": 2.49}, "the methods' range, as % of their mean": 7, "that resistivity along each axis, in r²SCAN": {"a": 1.79, "c": 3.82}, "that resistivity from the small cell, in r²SCAN": {"relaxed": 2.49, "with the host's atoms left on their sites": 2.34}, "the relaxed defect, in r²SCAN": {"nearest atoms' distances from it, Å (and those of their sites in the perfect crystal)": ["1 Ni at 2.50 (2.41)", "1 Ni at 2.50 (2.45)", "3 Ni at 2.59 (2.53)", "3 Al at 2.75 (2.71)", "3 Al at 2.90 (2.90)"], "largest move of a host atom, Å": 0.09, "swelling of the crystal at a fixed number of sites, Å³, from the stress": 4.4, "Bader charge, e": 1.57, "host atoms' median Bader charges, e": {"Ni": -2.75}}, "search": {"starts": 1}}, {"defect": "Mg on the Ni site", "the added resistivity in the dilute limit, in µΩ·cm per at.%, as a mean over directions": {"r²SCAN": 7.96, "PBEsol": 7.15, "RPBE": 7.09, "LAK": 7.35}, "the methods' range, as % of their mean": 12, "that resistivity along each axis, in r²SCAN": {"a": 6.23, "c": 11.4}, "that resistivity from the small cell, in r²SCAN": {"relaxed": 7.8, "with the host's atoms left on their sites": 7.71}, "the relaxed defect, in r²SCAN": {"nearest atoms' distances from it, Å (and those of their sites in the perfect crystal)": ["1 Al at 2.55 (2.43)", "1 Al at 2.58 (2.44)", "3 Al at 2.61 (2.42)", "3 Ni at 2.68 (2.72)", "3 Al at 2.72 (2.52)"], "largest move of a host atom, Å": 0.24, "swelling of the crystal at a fixed number of sites, Å³, from the stress": 12.6, "Bader charge, e": 1.49, "host atoms' median Bader charges, e": {"Ni": -2.77}}, "search": {"starts": 1}}], "where it sits": {"about": "Each place's energy over the lowest one's, in eV, with any host atom that it replaces returned to the crystal. Vibrations are left out, and this doesn't say how much dissolves. The energies depend on the host's chemical potentials, and are given at the two outer bounds, where one of its own point defects costs nothing. A compound that forms a second phase first can stop an eV or more short of either. A functional is left out if those defects lack it, or if in it they would form by themselves. A place that is lowest at both bounds is lowest at any composition, and otherwise these don't settle it.", "at the bound that is rich in Ni": {"between the sites": {"r²SCAN": 0.25, "PBEsol": 0.21, "RPBE": 0.32}, "on the Al site 1a": {"r²SCAN": 0.08, "PBEsol": 0.1, "RPBE": 0.08}, "on the Al site 2d": {"r²SCAN": 0.0, "PBEsol": 0.0, "RPBE": 0.0}, "on the Ni site": {"r²SCAN": 1.55, "PBEsol": 1.41, "RPBE": 1.43}}, "at the bound that is rich in Al": {"between the sites": {"r²SCAN": 0.0, "PBEsol": 0.0, "RPBE": 0.0}, "on the Al site 1a": {"r²SCAN": 0.48, "PBEsol": 0.5, "RPBE": 0.35}, "on the Al site 2d": {"r²SCAN": 0.41, "PBEsol": 0.4, "RPBE": 0.27}, "on the Ni site": {"r²SCAN": 0.31, "PBEsol": 0.28, "RPBE": 0.22}}, "halfway between those": {"between the sites": {"r²SCAN": 0.0, "PBEsol": 0.0, "RPBE": 0.03}, "on the Al site 1a": {"r²SCAN": 0.16, "PBEsol": 0.19, "RPBE": 0.08}, "on the Al site 2d": {"r²SCAN": 0.08, "PBEsol": 0.09, "RPBE": 0.0}, "on the Ni site": {"r²SCAN": 0.8, "PBEsol": 0.74, "RPBE": 0.69}}}, "series": ["The resistivity of Mg between the sites in conductors for wiring", "The resistivity of foreign atoms between the sites of Ni2Al3", "The resistivity of Mg in place of an atom in conductors for wiring", "The resistivity of foreign atoms on the Al site 1a of Ni2Al3", "The resistivity of foreign atoms on the Al site 2d of Ni2Al3", "The resistivity of foreign atoms on the Ni site of Ni2Al3"], "structures, in r²SCAN": {"crystal": {"primitive vectors, Å": [[4.0062, 0.0, 0.0], [-2.0031, 3.4695, 0.0], [0.0, 0.0, 4.866]], "atoms, Å": ["Al 0 0 0", "Al 0 2.313 3.1547", "Al 2.0031 1.1565 1.7113", "Ni 0 2.313 0.7111", "Ni 2.0031 1.1565 4.1549"], "supercell, in primitive vectors": [[0, 0, 3], [2, 4, 1], [-2, 2, -1]]}, "Mg between the sites": {"place in the crystal, Å": [0.0, 0.0, 2.433], "nearest atoms, from there": ["Mg 0 0 0", "Al 0 2.482 0.746", "Al 2.15 1.241 -0.746", "Al 2.15 -1.241 0.746", "Al -2.15 -1.241 0.746", "Al 0 -2.482 -0.746", "Al -2.15 1.241 -0.746", "Al 0 0 -2.713", "Al 0 0 2.713", "Ni 0 2.259 -1.695", "Ni 1.956 1.13 1.695", "Ni 1.956 -1.13 -1.695", "Ni -1.956 -1.13 -1.695", "Ni 0 -2.259 1.695", "Ni -1.956 1.13 1.695", "Ni 0 2.328 3.159", "Ni 2.016 1.164 -3.159", "Ni 2.016 -1.164 3.159", "Ni -2.016 -1.164 3.159", "Ni 0 -2.328 -3.159", "Ni -2.016 1.164 -3.159"]}, "Mg on the Al site 1a": {"place in the crystal, Å": [0.0, 0.0, 0.0], "nearest atoms, from there": ["Mg 0 0 0", "Ni 0 2.378 0.722", "Ni 2.059 1.189 -0.722", "Ni 2.059 -1.189 0.722", "Ni -2.059 -1.189 0.722", "Ni 0 -2.378 -0.722", "Ni -2.059 1.189 -0.722", "Al 2.017 1.165 1.703", "Al 0 2.329 -1.703", "Al 2.017 -1.165 -1.703", "Al 0 -2.329 1.703", "Al -2.017 -1.165 -1.703", "Al -2.017 1.165 1.703", "Al 0 2.312 3.147", "Al 2.002 1.156 -3.147", "Al 2.002 -1.156 3.147", "Al -2.002 -1.156 3.147", "Al 0 -2.312 -3.147", "Al -2.002 1.156 -3.147", "Al 4.017 0 0", "Al 2.009 3.479 0", "Al -2.009 3.479 0", "Al 2.009 -3.479 0", "Al -2.009 -3.479 0", "Al -4.017 0 0"]}, "Mg on the Al site 2d": {"place in the crystal, Å": [0.0, 2.313, 3.155], "nearest atoms, from there": ["Mg 0 0 -0.03", "Ni 0 0 2.468", "Ni 0 0 -2.533", "Ni 2.048 -1.182 1.024", "Ni 0 2.365 1.024", "Ni -2.048 -1.182 1.024", "Al 2.03 -1.172 -1.462", "Al 0 2.344 -1.462", "Al -2.03 -1.172 -1.462", "Al 1.997 1.153 1.727", "Al 0 -2.306 1.727", "Al -1.997 1.153 1.727", "Al 2.001 1.155 -3.145", "Al 0 -2.31 -3.145", "Al -2.001 1.155 -3.145", "Al 3.997 -0.001 0.003", "Al 1.998 3.462 0.003", "Al -1.998 3.462 0.003", "Al 1.999 -3.461 0.003", "Al -1.999 -3.461 0.003", "Al -3.997 -0.001 0.003", "Al 2.005 -1.158 3.432", "Al 0 2.315 3.432", "Al -2.005 -1.158 3.432", "Ni 2.008 -1.159 -3.883", "Ni 0 2.318 -3.883", "Ni -2.008 -1.159 -3.883"]}, "Mg on the Ni site": {"place in the crystal, Å": [0.0, 2.313, 0.711], "nearest atoms, from there": ["Mg 0 0 0.008", "Al 0 0 -2.539", "Al 0 0 2.583", "Al 2.11 1.218 -0.915", "Al 0 -2.437 -0.915", "Al -2.11 1.218 -0.915", "Ni 1.982 -1.144 -1.396", "Ni 0 2.289 -1.396", "Ni -1.982 -1.144 -1.396", "Al 2.174 -1.255 1.052", "Al 0 2.51 1.052", "Al -2.174 -1.255 1.052", "Ni 4.006 0 -0.005", "Ni 2.003 3.469 -0.005", "Ni -2.003 3.469 -0.005", "Ni 2.003 -3.469 -0.005", "Ni -2.003 -3.469 -0.005", "Ni -4.006 0 -0.005", "Ni 2.011 -1.161 3.456", "Ni 0 2.322 3.456", "Ni -2.011 -1.161 3.456", "Al 2.025 -1.169 -3.866", "Al 0 2.339 -3.866", "Al -2.025 -1.169 -3.866", "Al 4.02 -2.321 -0.752", "Al 0 4.642 -0.752", "Al -4.02 -2.321 -0.752"]}}, "run_times": ["r²SCAN relaxation of the perfect crystal in our DFT code (5 atoms): 13 s on 8 vCPUs (AMD EPYC).", "r²SCAN relaxations from several starts, without symmetry, in our DFT code, 4 runs (90 to 91 atoms): 378 to 1,351 s each on 16 vCPUs (AMD EPYC, AMD EPYC 9R45, Intel Xeon 6975P-C).", "r²SCAN search for lower electronic states in our DFT code, 4 runs (90 to 91 atoms): 335 to 668 s each on 16 vCPUs (AMD EPYC, AMD EPYC 9755, Intel Xeon, Intel Xeon 6975P-C).", "PBEsol stresses of the perfect crystal, for its volume, in our DFT code (5 atoms): 15 s on 8 vCPUs (AMD EPYC).", "PBEsol search for lower electronic states in our DFT code, 4 runs (90 to 91 atoms): 178 to 256 s each on 16 vCPUs (Intel Xeon).", "RPBE stresses of the perfect crystal, for its volume, in our DFT code (5 atoms): 14 s on 8 vCPUs (AMD EPYC).", "RPBE search for lower electronic states in our DFT code, 4 runs (90 to 91 atoms): 172 to 224 s each on 16 vCPUs (AMD EPYC, Intel Xeon).", "r²SCAN relaxation in our DFT code, 4 runs (180 to 181 atoms): 94 to 380 s each on 16 vCPUs (AMD EPYC 9755, Intel Xeon, Intel Xeon 6975P-C).", "r²SCAN residual resistivity in our DFT code, 11 runs (90 to 181 atoms): 52 to 469 s each on 16 vCPUs (AMD EPYC, AMD EPYC 9R45, Intel Xeon, Intel Xeon 6975P-C).", "PBEsol residual resistivity in our DFT code, 4 runs (180 to 181 atoms): 126 to 251 s each on 16 vCPUs (AMD EPYC, Intel Xeon, Intel Xeon 6975P-C).", "RPBE residual resistivity in our DFT code, 4 runs (180 to 181 atoms): 109 to 237 s each on 16 vCPUs (AMD EPYC, Intel Xeon 6975P-C).", "LAK stresses of the perfect crystal, for its volume, in our DFT code (5 atoms): 19 s on 8 vCPUs (AMD EPYC).", "LAK residual resistivity in our DFT code, 4 runs (180 to 181 atoms): 121 to 403 s each on 16 vCPUs (AMD EPYC, Intel Xeon).", "r²SCAN single point on the perfect supercell in our DFT code, 2 runs (90 to 180 atoms): 17 to 19 s each on 16 vCPUs (AMD EPYC).", "PBEsol single point on the perfect supercell in our DFT code (180 atoms): 18 s on 16 vCPUs (AMD EPYC).", "RPBE single point on the perfect supercell in our DFT code (180 atoms): 15 s on 16 vCPUs (AMD EPYC).", "r²SCAN stresses of the perfect crystal, for its volume, in our DFT code (5 atoms): 42 s on 8 vCPUs (Intel Xeon)."]}